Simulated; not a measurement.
{"formula": "SnGeTe2", "space_group": "Pm", "property": "spin–orbit splittings at the band edges", "method": {"name": "r²SCAN with spin–orbit coupling", "program": "dft", "known_error": "In our tests on 11 semiconductors with no atom heavier than tellurium, r²SCAN's split-off energies were typically 5% under the measured ones (in Carrier and Wei, arXiv:cond-mat/0403409), while its gaps are usually too narrow, and its spin splittings have had only one test against measurement (Sakano et al., arXiv:1205.3005)."}, "notes": ["The bands, and so the gap, were made self-consistent with spin–orbit coupling, with no atom moved.", "The remaining notes are on the crystal's structure and ground state.", "With spin–orbit coupling a gap in r²SCAN+rVV10 is usually too narrow, so it needn't be nearer the real one than the gap without."], "caution": "The crystal's structure or ground state is in some doubt; see the notes after the results.", "structure": {"cell": {"a": 4.478, "b": 4.32, "c": 6.234, "beta": 92.43}, "sites": [["Sn", "1a", 0, 0, 0], ["Ge", "1b", 0.4589, 0.5, 0.5198], ["Te", "1a", 0.0429, 0, 0.4858], ["Te", "1b", 0.5253, 0.5, 0.9706]], "relaxed_in": "r²SCAN+rVV10", "starting_structure": "an ordered model of a disordered alloy, made by putting other elements into a structure from the Materials Project or the Crystallography Open Database and relaxing it with the learned potential PET-OMat"}, "values": {"r²SCAN_gap_without_the_coupling_eV": 0.16, "r²SCAN_gap_with_the_coupling_eV": 0.0}, "ground_state": {"method": "r²SCAN+rVV10", "program": "dft", "energy_above_hull_meV_per_atom": 34, "magnetic_order": "none"}, "notes_on_the_results": {"notes": ["With the coupling any gap is under 0.05 eV in this functional, so there are no band edges to tell of.", "HSE06 with the coupling keeps a gap, of 0.12 eV.", "The remaining notes are on the crystal's structure and ground state.", "In r²SCAN+rVV10, a gap as narrow as this crystal's is often half the real one, or less."]}, "run_times": {"this_property": ["r²SCAN single point, 2 runs (4 atoms): 5 s (72 k-points) and 12 s (336 k-points) on 4 vCPUs (AMD EPYC).", "r²SCAN single point with band energies, 3 runs (4 atoms, 200 k-points): from 9 s (bands at 5 k-points) to 18 s (bands at 313 k-points) on 4 vCPUs (AMD EPYC), summing to 37 s.", "r²SCAN+SOC single point with band energies (4 atoms, 120 k-points, with a search for the band edges over many further k-points): 19 s on 16 vCPUs (AMD EPYC).", "Together these used 8.7 vCPU-minutes."]}}